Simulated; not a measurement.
{"material": "amorphous B₄₅N₄₅C₁₀ at 1.925 g/cm³", "nominal_atomic_percent": {"B": 45.0, "C": 10.0, "N": 45.0}, "how_its_cells_were_made": "Learned potentials (NEPs) cooled 6 melts of about 100 atoms (starting temperature 4100 to 4700 K) at 9.1 to 38 K/ps, at the stated density. Of several coolings of each, the amorphous one of lowest energy was annealed by the learned potential PET-MAD. The amorphous ones were 6 from NEP89. VASP, in r²SCAN+rVV10 without spin, then relaxed each glass's atoms at 0 K. Springs hindered gas molecules from forming while it was hot. The density is an input. So fast a quench leaves far more dangling bonds than a real film has, and the composition may really crystallise or unmix.", "cell": "Number 6 of 6. One cell's values scatter about the glass's.", "atoms_in_the_cell": {"B": 45, "C": 10, "N": 45}, "structure": {"method": "A learned potential's quench, last relaxed in r²SCAN+rVV10 by our DFT code.", "cubic_cell_side_angstrom": 10.218, "positions_angstrom": {"B": [[9.99, 8.03, 1.46], [3.74, 5.48, 3.47], [2.52, 2.45, 2.25], [9.78, 8.87, 9.42], [7.67, 1.75, 9.79], [8.4, 0.04, 8.29], [9.33, 9.4, 5.19], [7.35, 1.57, 1.84], [7.22, 3.18, 3.53], [6.14, 7.75, 1.1], [2.31, 2.93, 10.14], [9.06, 7.02, 6.24], [4.26, 6.9, 9.54], [2.33, 0.56, 0.86], [8.98, 2.39, 7.87], [2.26, 1.05, 6.59], [1.03, 8.06, 6.13], [1.11, 1.64, 4.18], [0.76, 3.73, 8.35], [1.61, 9.65, 4.55], [4.92, 1.57, 7.23], [7.98, 9.64, 0.76], [1.5, 9.41, 7.84], [1.8, 8.65, 2.14], [5.92, 5.54, 0.16], [3.08, 7.7, 3.86], [5.02, 6.68, 5.07], [9.02, 4.72, 7.13], [5.05, 8.1, 3.1], [2.64, 7.46, 7.9], [5.67, 3.21, 9.28], [1.2, 6.17, 2.94], [5.88, 9.91, 1.98], [6.95, 5.73, 6.17], [7.66, 3.54, 5.86], [5.5, 4.2, 4.86], [4.05, 4.29, 1.07], [7.14, 3.73, 1.07], [0.42, 3.72, 3.46], [1.07, 1.45, 8.82], [2.16, 8.61, 9.85], [3.62, 0.03, 2.95], [5.75, 5.71, 2.17], [5.47, 1.69, 3.56], [7.01, 8.19, 5.85]], "C": [[3.5, 1.13, 5.07], [5.83, 0.26, 6.58], [2.12, 6.05, 7.84], [3.91, 5.4, 9.24], [2.08, 0.8, 5.06], [2.7, 5.06, 8.72], [9.79, 1.48, 4.39], [4.9, 4.49, 9.89], [9.5, 2.84, 4.21], [0.85, 5.96, 7.34]], "N": [[0.44, 5.06, 3.08], [0.26, 6.92, 6.52], [6.48, 4.41, 5.88], [0.09, 2.48, 8.43], [1.52, 0.6, 7.72], [1.8, 1.53, 10.07], [0.12, 4.84, 7.65], [8.43, 8.23, 5.68], [6.77, 5.12, 1.26], [6.3, 9.49, 6.18], [5.93, 7.16, 2.43], [4.68, 9.32, 2.43], [2.97, 1.05, 2.03], [7.61, 2.94, 2.16], [2.58, 6.43, 3.49], [6.26, 0.96, 2.54], [4.43, 5.05, 2.26], [4.41, 7.81, 4.39], [5.57, 6.96, 10.21], [0.94, 8.87, 9.08], [0.52, 8.92, 5.11], [8.08, 1.35, 8.41], [8.46, 3.42, 7.05], [2.15, 9.29, 0.92], [2.17, 8.45, 6.95], [6.97, 3.01, 10.0], [8.95, 0.5, 4.88], [4.59, 5.34, 4.66], [6.23, 6.94, 5.82], [8.31, 5.87, 6.63], [2.93, 3.37, 1.12], [8.75, 9.03, 8.46], [3.66, 1.52, 6.39], [9.23, 8.76, 0.63], [5.78, 3.04, 3.95], [2.45, 9.08, 3.43], [3.24, 7.93, 9.18], [1.56, 2.7, 3.27], [8.18, 3.29, 4.56], [5.24, 2.32, 8.26], [8.0, 0.9, 0.7], [6.72, 9.09, 1.1], [0.81, 7.52, 2.16], [2.04, 3.85, 8.97], [4.3, 0.93, 4.07]]}}, "density": {"method": "It's an input.", "g_per_cm3": 1.93}, "pressure": {"method": "The static pressure at that density, in r²SCAN+rVV10 by our DFT code.", "known_error": "It was within 1.5 GPa of VASP's in 19 films. It depends on the quench, and isn't a prediction of a deposited film's stress.", "gpa": -1.3}, "thermal_conductivity": {"method": "Calculated by the harmonic theory of Allen and Feldman, in r²SCAN+rVV10 without spin, by our plane-wave PAW DFT code. That relaxed the cell's atoms again at its volume, to 0.003 eV/Å, and found its force constants by perturbation theory, at 500 eV and the k-point (¼, ¼, ¼). They were interpolated to 4×4×4 wavevectors, with the long-ranged forces of the Born charges. A mode's diffusivity sums its couplings to the others by the heat flux, and we gave that sum's delta function a Gaussian's standard deviation of 2.4 meV, which is four spacings of the lower half of the modes. The modes have Bose–Einstein statistics, and the structure is frozen at every temperature. Anharmonicity, the long free paths of sound waves, any electrons' heat and a film's interfaces are left out.", "known_error": "It failed its check, and can read far too low. For 17 films of silicon nitride, silicon and carbon at room temperature, it gave a median 0.7 of the measured value, and 0.4 to 1.0 for eight in ten. It told them apart no better than one constant does. Hydrogenated silicon came out at a third of the measured value, and a bulk diamond-like carbon at under a tenth. Three carbon films read 0.8 to 1.5 at room temperature, and 0.4 to 0.9 at 100 K.", "cautions": ["Some of these results are doubtful; see the notes after them."], "at_300_k_w_per_m_k": 1.23, "along_x_y_and_z_at_300_k_w_per_m_k": [1.1, 1.56, 1.04], "by_temperature_w_per_m_k": {"100 K": 0.372, "150 K": 0.608, "200 K": 0.838, "250 K": 1.05, "300 K": 1.23, "400 K": 1.52, "500 K": 1.72, "600 K": 1.86}, "notes_on_the_results": {"cautions": ["In this cell, halving or doubling the Gaussian changes the value at 100 K by 11%."]}}, "dielectric_response": {"method": "Perturbation theory in r²SCAN+rVV10 by our DFT code, on a shifted 2×2×2 mesh, with the ions' part from the harmonic modes at Γ. One soft mode can dominate that part in a cell.", "known_error": "These weren't checked against measurements, and defect levels in a quenched cell's gap can inflate them. In 16 cells the electronic constant was a median 7% above that of a method in VASP, and the static one 11%.", "electronic_dielectric_constant": 3.91, "static_dielectric_constant": 5.58, "mean_born_charges_e": {"B": 2.0, "C": 0.06, "N": -2.02}}, "run_times": ["r²SCAN+rVV10 relaxation, perturbation theory with a field and Allen–Feldman sums in our DFT code (100 atoms): 572 s on 16 vCPUs (AMD EPYC)."]}